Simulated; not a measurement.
{"formula": "Pr2(I2O6)(IO3)4", "space_group": "P2_1/c", "property": "band gap", "method": {"name": "HSE06, without phonons or spin–orbit coupling, but for the values that name the coupling", "program": "our DFT code", "known_error": "In our tests on crystals other than halides to which it gave 4 to 6 eV, HSE06 missed 14 measured band gaps by 0.4 eV on average, nearly always too narrow, and 28 edges of absorption by as much, either way."}, "notes": ["Real 4f levels can lie within the gap, and absorb light below it.", "The remaining notes are on the crystal's structure and ground state.", "Pr is calculated as trivalent, with its 4f electrons held in the core, so their moment and levels are left out. Its PAW file is pslibrary's, regenerated with an added f projector that was set by agreement with VASP.", "Pr's filled 4f level can really lie above the anions' bands, and narrow the gap greatly. Pr₂O₃'s measured optical gap is 3.9 eV (quoted by Boust et al., arXiv:2110.00400), while in our test HSE06 gave 5.3 with Pr's 4f shell frozen.", "The ground state's values with spin–orbit coupling are our DFT code's without it, plus the changes that VASP finds in r²SCAN, since our DFT code can't add it with our PAW files that hold 4f electrons in the core."], "values": {"band_gap_eV": 4.92, "gap_type": "direct", "valence_top_at": "Γ", "conduction_bottom_at": "Γ", "least_direct_gap_eV": 4.92, "band_gap_with_spin_orbit_eV": 4.83, "least_direct_gap_with_spin_orbit_eV": 4.83}, "structure": {"cell": {"a": 8.903, "b": 5.961, "c": 16.915, "beta": 114.52}, "sites": [["Pr", "4e", 0.139, 0.2332, 0.0994], ["I", "4e", 0.07, 0.1865, 0.3501], ["I", "4e", 0.3598, 0.6378, 0.5227], ["I", "4e", 0.4161, 0.5909, 0.8012], ["O", "4e", 0.0606, 0.0507, 0.7046], ["O", "4e", 0.0912, 0.0869, 0.4564], ["O", "4e", 0.0948, 0.61, 0.6699], ["O", "4e", 0.1365, 0.5959, 0.4916], ["O", "4e", 0.3322, 0.5895, 0.8822], ["O", "4e", 0.3425, 0.1831, 0.2549], ["O", "4e", 0.3602, 0.0874, 0.9478], ["O", "4e", 0.3722, 0.5011, 0.1327], ["O", "4e", 0.4045, 0.0302, 0.1195]], "relaxed_in": "r²SCAN", "starting_structure": "a calculated one from the Materials Project"}, "ground_state": {"method": "r²SCAN", "program": "our DFT code", "energy_above_hull_meV_per_atom": 0, "band_gap_eV": 3.94, "band_gap_with_spin_orbit_eV": 3.85, "magnetic_order_without_4f_moments": "none"}, "notes_on_the_results": {"notes": ["The gap with spin–orbit coupling is HSE06's, less the 0.09 eV that the coupling takes from the gap in VASP's r²SCAN on this structure. That is only an estimate. The least direct gap with it is estimated in the same way. The coupling can't be added in our DFT code, since our PAW files with 4f electrons in the core are only scalar-relativistic."]}, "run_times": {"this_property": ["Our DFT code, HSE06 single point with band energies (52 atoms, 8 k-points, bands at 6 k-points): 8.0 min on 32 vCPUs (AMD EPYC)."]}}